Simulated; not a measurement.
{"formula": "CdZnTe2", "space_group": "Cm", "property": "self-trapping of a carrier as a small polaron", "of": {"carrier": "electron"}, "method": {"name": "r²SCAN+rVV10 supercell at one k-point, searched from several distortions in PBEsol, with the carrier's self-interaction avoided by taking its energy from an orbital of the distorted, neutral cell and its forces from a run with a twentieth of it", "program": "VASP 6.6.1, with our DFT code for the permittivities", "known_error": "In 34 cases in oxides and halides, of which only three were free holes, it agreed with measurement on whether a carrier traps itself."}, "notes": ["A starting distortion around a single atom was calculated for Zn and Cd, and for no other element.", "Only a few of the crystal's bonds and sites were distorted, so a trap elsewhere isn't ruled out.", "The values leave out spin–orbit coupling.", "The remaining notes are on the crystal's structure and ground state.", "The gap in r²SCAN+rVV10 is typically 20 to 30% too narrow, by our tests.", "With spin–orbit coupling a gap in r²SCAN+rVV10 is usually too narrow, so it needn't be nearer the real one than the gap without."], "values": {"trapping_energy_eV": 0.0}, "structure": {"cell": {"a": 16.469, "b": 4.433, "c": 7.714, "beta": 117.39}, "sites": [["Cd", "2a", 0, 0, 0], ["Cd", "2a", 0.2414, 0, 0.9093], ["Zn", "2a", 0.4921, 0, 0.4873], ["Zn", "2a", 0.7496, 0, 0.4172], ["Te", "2a", 0.0501, 0, 0.6985], ["Te", "2a", 0.3097, 0, 0.3185], ["Te", "2a", 0.5676, 0, 0.248], ["Te", "2a", 0.8088, 0, 0.7966]], "relaxed_in": "r²SCAN+rVV10", "starting_structure": "a calculated one from the Alexandria database"}, "ground_state": {"method": "r²SCAN+rVV10", "program": "our DFT code", "energy_above_hull_meV_per_atom": 19, "magnetic_order": "none"}, "notes_on_the_results": {"notes": ["The supercell has 48 atoms, and its images lie 10.6 Å apart. In that cell, at one mean-value k-point, away from Γ, VASP relaxed four starting distortions with PBEsol, in which none bound the electron, and then the likeliest of them with r²SCAN+rVV10. In r²SCAN+rVV10, at that k-point, the undistorted cell's lowest empty orbital is 52% on Zn, 40% on Te and 7% on Cd, counting only what lies within spheres about the atoms, which would miss much of it if it is s-like.", "No self-trapped electron was found. From the likeliest starting structure it spread too far to count as localised in both functionals, even when the forces that it exerts on the atoms were artificially increased. So the trapping energy is given as 0. A large polaron, wider than the cell, isn't ruled out.", "The remaining notes are on the crystal's structure and ground state.", "Another structure of this formula, one from the Materials Project in space group I-42d, lies 15 meV per atom below the crystal."]}, "run_times": {"this_property": ["Our DFT code, r²SCAN single point, 2 runs (8 atoms): 11 s (45 k-points) and 26 s (160 k-points) on 4 vCPUs (AMD EPYC).", "Our DFT code, r²SCAN single point with band energies, 2 runs (8 atoms, 45 k-points): 12 s (bands at 5 k-points) and 32 s (bands at 92 k-points) on 4 vCPUs (AMD EPYC).", "Our DFT code, r²SCAN DFPT Γ-point phonons, permittivity and Born charges with their ground state (8 atoms, 96 k-points, 450-point k-mesh for the density and further k-points of its own for the field's response): 2.1 min on 16 vCPUs (AMD EPYC).", "pydefect, finite-size charge corrections: 3 s on 4 vCPUs (AMD EPYC)."]}}